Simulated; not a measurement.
{"formula": "BaGdCuO2(BO3)", "space_group": "P4bm", "property": "altermagnetism and spin splitting", "method": {"name": "r²SCAN+U (U = 3 eV on Cu)", "program": "dft", "known_error": "Its classing of a given order agreed with a second analysis for all 137 antiferromagnets in our tests, and r²SCAN overstated the largest splitting by 40% in the one metal that we set against photoemission (Yang et al., arXiv:2405.12575)."}, "notes": ["These values belong to the calculated collinear order, which may well not be the real one, and another order would have others.", "The remaining notes are on the crystal's structure and ground state.", "In our tests on ten oxides and oxychlorides of divalent Cu, the gap in r²SCAN with a U missed measured ones by 0.4 eV on average, and was from 1.0 too narrow to 0.4 too wide.", "r²SCAN+U can choose the wrong magnetic order, or give one to a crystal that really has none."], "caution": "The crystal's structure or ground state is in some doubt; see the notes after the results.", "structure": {"cell": {"a": 5.476, "c": 7.433}, "sites": [["Ba", "2a", 0, 0, 0], ["Gd", "2a", 0, 0, 0.4922], ["Cu", "2b", 0.5, 0, 0.2751], ["B", "2b", 0.5, 0, 0.7532], ["O", "2b", 0.5, 0, 0.9395], ["O", "4c", 0.1567, 0.6567, 0.6643], ["O", "4c", 0.2526, 0.7526, 0.2926]], "relaxed_in": "r²SCAN+U (U = 3 eV on Cu)", "starting_structure": "a calculated one from the Materials Project"}, "values": {"is_altermagnet": true, "largest_spin_moment_within_a_sphere_μB": 6.9, "wave_type": "d", "mean_splitting_in_the_top_1_eV_of_filled_states_eV": 0.017, "mean_splitting_in_the_bottom_1_eV_of_empty_states_eV": 0.009, "largest_splitting_in_those_filled_states_eV": 0.113, "is_clearly_below_other_sorts_of_order": false, "best_other_order_less_best_altermagnet_meV_per_magnetic_atom": 0.0}, "ground_state": {"method": "r²SCAN+U", "program": "dft", "energy_above_hull_meV_per_atom": 0, "magnetic_order": "antiferromagnetic", "kind_of_order_is_decided_in_this_method": false}, "notes_on_the_results": {"notes": ["In the calculated order, Cu spins are opposed in all of the Cu–Cu pairs at 3.87 Å and in none at 5.48 Å. In the calculated order, Gd spins are opposed in all of the Gd–Gd pairs at 3.87 Å and in none at 5.48 Å. The real crystal's pattern can be another.", "It is an altermagnet, of d-wave type. No translation or inversion takes one spin's atoms to the other's, but a glide reflection does. So the two spins' bands are split, with a sign that changes across two surfaces through Γ. Of the orders that were searched, the best that isn't an altermagnet lies within 0.5 meV per Gd or Cu atom of it, which is too close to rank. That compares the best order of each sort on the structure and k-points of the search's rougher runs, and so leaves out what each gains by relaxing. The two oppose about the same shares of the near pairs of spins, so a list of orders by those shares may show them as one. An order that alternates from cell to cell is no altermagnet. For each of the 7 distinct ways to double the cell, the one that is most like this order was also run, with no atom moved from this order's own relaxed structure. The lowest of those, which alternates across the (001) planes, lies within 0.5 meV per Gd or Cu atom of it, which is too close to rank. The energy that is given for the best other order counts the lowest of the doubled cells too.", "The splittings leave out spin–orbit coupling, and are between each band and the same band of the other spin at its k-point. A mean splitting is over a mesh of 1,009 k-points that is skewed to keep off the planes where symmetry allows no splitting. The largest splitting found in the top 1 eV of the filled states is 0.11 eV, between −1.06 and −0.95 eV from the valence top, at a point near k = (0.36, 0.35, 0.04). Bands are paired in order of energy, which understates a splitting where they cross. Here k is in the reciprocal axes of the conventional cell.", "The remaining notes are on the crystal's structure and ground state.", "The magnetic order is undecided, since the lowest states are too close to rank with confidence."]}, "run_times": {"this_property": ["r²SCAN+U single point with band energies, 2 runs (18 atoms, 245 k-points, bands at 252 k-points, spin-polarised): 1.7 to 3.2 min each on 16 vCPUs (Intel Xeon).", "r²SCAN+U single point, 8 runs (spin-polarised): from 25 s (18 atoms, 128 k-points) to 88 s (36 atoms, 64 k-points) on 16 vCPUs, summing to 7.1 min.", "Together these used 3.2 vCPU-hours."]}}